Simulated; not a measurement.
{"molecule": "PO2H", "what": "The cross section and rate for the ionisation of hydridodioxophosphorus by electrons, with its polarisability, in the gas", "formula": "HO2P", "about": "Each species is calculated as one molecule in vacuum, in its lowest form found. Molecules are chosen to fill series, and some have never been made.", "series": ["The ions of MO2H, in the gas", "The ions of PO2X, in the gas", "The ions of POₙH, in the gas"], "method": {"structure": "The lowest form found of the neutral, a singlet, from starts that the learned potential OrbMol-v2 proposed. It was relaxed in ωB97X-D3(BJ), in PySCF.", "cross_section": "The binary-encounter-Bethe (BEB) model of Kim and Rudd (Phys. Rev. A 50, 3954), a formula with no fitted constant, on the binding and kinetic energies of Hartree–Fock orbitals from PySCF 2.15.1. Those are in def2-TZVP. The level with the largest share (67%) of the orbital that ωB97X-D3(BJ)'s ion lacks is moved to ωB97M-V's vertical ionisation energy, as is any that lies above that, and the others keep Hartree–Fock's energies, which are often too deep. The rates depend strongly on those levels, so they're rougher than the peak. It's the total over all the ions that a collision gives, but leaves out excitation followed by autoionisation. Orbitals of like energies are listed together. Atoms beyond Ne have that basis uncontracted, and SBKJC core potentials, after Huo and Kim (Chem. Phys. Lett. 319, 576). Ionisation from those cores is left out.", "on_G₀W₀'s_levels": "The same sum, on ωB97X-D3(BJ)'s orbitals in that basis, with their binding energies from PySCF's G₀W₀ (density-fitted, by analytic continuation), and with no level moved. Each estimates a band of the photoelectron spectrum, without spin–orbit coupling, though beyond about 20 eV a real band often breaks up into satellites. Levels that DFT puts deeper than 40 eV only keep DFT's energies, and are marked so. A level's make-up is Löwdin's, in the free atoms' orbitals.", "dipole_and_polarisability": "ωB97M-V without its VV10 term, in PySCF, with all electrons in x2c-TZVPPall and diffuse functions. The polarisability is the electronic part alone, from the dipole in small static fields."}, "checks_against_measurements": ["On 13 measured peak cross sections of main-group molecules (etchants, CO2 and halides of Si, Ga, Ge and Sn), BEB on Hartree–Fock's levels is off by a mean of 1.54 Å² (20.6%), and it misses the limits that were set beforehand (20% in values, 50% in their differences, and 85% of those with the right sign). Its mean signed error is -9.8%, and its largest is 3.71 Å². Its differences between related molecules are 38% off, and 10 of the 11 that are clearly not zero have the right sign. On those 13, BEB on G₀W₀'s levels is off by 22.7%, and misses the limits too. On 7 more (alcohols, oxides of nitrogen and C2H2), which are too few to judge, the two are off by 12.5% and 20.6%, or 16.1% and 19.5% with a rough value for SiMe4.", "The rates, and the cross sections away from the peak, aren't checked.", "On 240 measured photoelectron bands up to 20 eV, of 50 small closed-shell molecules with no metal (matched in order), G₀W₀ is off by a mean of 0.24 eV (1.6%) and at most 1.0 eV, which passes the limit of 3% that was set beforehand. On 58 measured first bands of closed shells, many with heavy atoms, G₀W₀ is off by a mean of 0.15 eV (1.3%) and at most 0.5 eV, which passes the limit of 3% that was set beforehand. Radicals' aren't checked.", "On 16 measured polarisabilities (of hydrides, halides, three metallocenes and OsO4), ωB97M-V is off by a mean of 0.31 Å³ (3.6%), which passes the limit of 6% that was set beforehand, as do its trends. It had no case like this one, so this counts as unchecked."], "vertical_ionisation_energy_eV": {"ωB97M-V": 12.82, "PBE0-D3(BJ)": 12.68, "r²SCAN-D4": 12.53, "B2GP-PLYP-D3(BJ)": 12.91, "CCSD(T)": 12.91}, "Hartree–Fock_orbitals_[binding_eV,kinetic_eV,electrons]": [[13.9, 56.8, 2], [14.3, 53.4, 2], [14.3, 60.8, 2, "moved to the ionisation energy"], [16.3, 42.7, 2], [17.2, 61.3, 2], [18.1, 45.5, 2], [21.9, 34.2, 2], [36.6, 74.2, 2], [38.2, 63.5, 2], [560.2, 794.5, 4]], "BEB_cross_section_Å²": {"15 eV": 0.179, "20 eV": 1.08, "30 eV": 2.86, "50 eV": 4.61, "70 eV": 5.22, "100 eV": 5.37, "200 eV": 4.59, "500 eV": 2.85, "1000 eV": 1.77}, "its_peak": {"eV": 93, "Å²": 5.38}, "BEB_rate_coefficient_for_Maxwellian_electrons_m³_per_s": {"kT = 2 eV": {"value": 2.8e-17, "with_the_methods'_highest_and_lowest_ionisation_energies": [2.8e-17, 3.1e-17]}, "kT = 3 eV": {"value": 3.9e-16, "with_the_methods'_highest_and_lowest_ionisation_energies": [3.9e-16, 4.1e-16]}, "kT = 5 eV": {"value": 3.8e-15, "with_the_methods'_highest_and_lowest_ionisation_energies": [3.8e-15, 3.9e-15]}, "kT = 10 eV": {"value": 2.7e-14, "with_the_methods'_highest_and_lowest_ionisation_energies": [2.7e-14, 2.7e-14]}}, "on_G₀W₀'s_levels": {"G₀W₀_levels_[binding_eV,kinetic_eV,electrons,make-up]": [[13.0, 60.8, 4, "96% O 2p"], [13.2, 55.4, 2, "78% O 2p"], [15.3, 41.8, 2, "62% O 2p, 36% P 3p"], [15.5, 62.9, 2, "82% O 2p"], [16.5, 48.1, 2, "59% O 2p"], [20.2, 32.9, 2, "25% H 1s, 22% P 3s"], [31.4, 75.5, 2, "72% O 2s, 23% P 3p"], [32.8, 62.1, 2, "65% O 2s, 23% P 3s"], [523.6, 793.8, 4, "100% O 1s", "DFT's"]], "BEB_cross_section_Å²": {"15 eV": 0.28, "20 eV": 1.42, "30 eV": 3.38, "50 eV": 5.27, "70 eV": 5.89, "100 eV": 5.99, "200 eV": 5.07, "500 eV": 3.12, "1000 eV": 1.93}, "its_peak": {"eV": 90, "Å²": 6.01}, "BEB_rate_coefficient_for_Maxwellian_electrons_m³_per_s": {"kT = 2 eV": 4.1e-17, "kT = 3 eV": 5.3e-16, "kT = 5 eV": 4.9e-15, "kT = 10 eV": 3.2e-14}, "agreement": "Its first level, at 12.97 eV, is 1% above ωB97M-V's vertical ionisation energy. Its peak is 12% above that on Hartree–Fock's levels, and its rate at kT = 3 eV is 36% above theirs."}, "in_ωB97M-V": {"dipole_moment_D": 2.66, "mean_polarisability_Å³": 4.17}, "atoms_in_ωB97X-D3(BJ)_Å": "P 0.000 0.000 0.000; O -0.301 0.490 -1.332; O -0.767 -0.187 1.217; H 1.342 -0.380 0.144", "run_times": ["ωB97X-D3(BJ) relaxations of a neutral species, with its vibrations, and its single points in four functionals and with spin–orbit coupling, and its ions at that structure, its Hartree–Fock orbitals and its dipole in small fields, in PySCF (4 atoms): 127 s on 4 vCPUs (AMD EPYC).", "ωB97X-D3(BJ) single points of a neutral and its cation, with the neutral's Hartree–Fock orbitals and G0W0 levels, in PySCF (4 atoms): 31 s on 4 vCPUs (AMD EPYC)."]}